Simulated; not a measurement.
{"formula": "Nb2VAuN", "space_group": "P4/mmm", "property": "orbital make-up of the electronic states", "method": {"name": "r²SCAN, with Löwdin's projections of the states", "program": "our DFT code", "known_error": "In our tests on 61 crystals, our DFT code and VASP agreed within 0.05 eV on a centre and 1 point on a share nine times in ten, but another choice of orbitals often changes a share by 10 to 60% of itself, and typically moves a centre by 0.1 eV, or by 0.3 for an early metal's d and 0.7 for a metal's p."}, "notes": ["Our DFT code projects the states on free atoms' orbitals, made orthogonal by Löwdin's method, and our own script averages over energy, so counts and shares are approximate.", "A shell's centre is the mean energy of the middle 80% of its filled states, over all its element's atoms, and its marks are the means around their 10% and 90% points. Its count includes its share of the bonds, so a formally empty shell has one too.", "What a shell has below the lowest energy that is counted, as in the 2s bands of N, O and F, is left out, so its count can be short.", "Energies are from the Fermi level, and states are counted down to −12 eV. A shell may have gaps between its marks, so its centre is a mean and needn't be a level. Weight in a distant band can pull a mark far out, and the centre too.", "Densities of states are of both spins, and are converged to about 5%, except beside narrow peaks and in dips. Those at the Fermi level are averaged over about 0.1 eV, so beside a steep edge they take in its tail.", "The rest of the states lies in shells that aren't named, such as most elements' outer s, or in no orbital, as between the atoms. Most metals' empty p shells aren't projected on, so their neighbours' counts and shares take in part of that weight.", "These states are calculated without spin–orbit coupling, which would split Au 5d.", "The remaining notes are on the crystal's structure and ground state.", "r²SCAN can give a metal moments that are too large, or that the real one lacks, and can choose the wrong order."], "values": {"filled_shells": {"Nb 4d": {"electrons_per_atom": 4.1, "centre_eV": -2.82, "lower_mark_eV": -6.6, "upper_mark_eV": -0.4}, "V 3d": {"electrons_per_atom": 3.7, "centre_eV": -2.21, "lower_mark_eV": -5.9, "upper_mark_eV": -0.7}, "Au 5d": {"electrons_per_atom": 9.5, "centre_eV": -5.46, "lower_mark_eV": -6.1, "upper_mark_eV": -4.0}, "N 2p": {"electrons_per_atom": 4.1, "centre_eV": -6.14, "lower_mark_eV": -7.6, "upper_mark_eV": -4.1}}, "states_at_the_fermi_level_per_eV_per_atom": 0.83, "mean_states_per_eV_per_atom_in_ranges_from_the_fermi_level": {"−1.5 to 0 eV": 0.61, "−0.3 to 0 eV": 0.67, "0 to 0.3 eV": 0.91, "0 to 1.5 eV": 0.86}, "shares_at_the_fermi_level_percent": {"Nb 4d": 62, "V 3d": 22, "Au 5d": 5, "N 2p": 4, "the rest": 7}, "states_at_the_fermi_level_per_eV_per_atom_of_its_element": {"Nb 4d": 1.28, "V 3d": 0.93, "Au 5d": 0.21, "N 2p": 0.17}}, "structure": {"cell": {"a": 4.229, "c": 4.052}, "sites": [["Nb", "2e", 0, 0.5, 0.5], ["V", "1a", 0, 0, 0], ["Au", "1c", 0.5, 0.5, 0], ["N", "1b", 0, 0, 0.5]], "relaxed_in": "r²SCAN", "starting_structure": "a calculated one from the Alexandria database"}, "ground_state": {"method": "r²SCAN", "program": "our DFT code", "energy_above_hull_meV_per_atom": 67, "magnetic_order": "antiferromagnetic"}, "notes_on_the_results": {"notes": ["Within 1.5 eV of the Fermi level the density of states, per eV and atom and averaged over about 0.1 eV, is highest (1.18) at +0.95 eV. Within 1.5 eV of the Fermi level it is lowest (0.32) at −0.40 eV."]}, "run_times": {"this_property": ["Our DFT code, r²SCAN single point with density of states (10 atoms, 405 k-points, 2,048-point k-mesh for the density of states, spin-polarised): 35 s on 16 vCPUs (Intel Xeon)."]}}